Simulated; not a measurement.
{"formula": "GdFe2Ge2", "space_group": "I4/mmm", "property": "electric field gradients and quadrupole couplings", "method": {"name": "r²SCAN", "program": "dft", "known_error": "In our tests on 74 crystals, none a known magnet or with a U, 83 quadrupole couplings lay typically 10% from the measured ones, but small ones can be far off, and in four salts with nearly degenerate d orbitals Fe's Mössbauer splittings were mostly 1.6 to 3 times too large."}, "notes": ["The gradients are for atoms at rest. Vzz is the tensor's principal value of largest size. A coupling is the size of eQVzz/h, for the isotope's tabulated quadrupole moment Q (Stone, IAEA, INDC(NDS)-0833, 2021).", "Spin–orbit coupling is left out, which can move the gradients at and beside Gd. In our tests it moved some heavy elements' by next to nothing, and Bi's in Bi₂Se₃ by over half.", "The gradient at Gd is less sure than the known error says: in our tests on three metals, Gd's was 0.4 to 1.6 times the measured one.", "The gradients are those of the magnetic state, whose order, uneven filling of the orbitals or slight distortion can give a site a gradient or an asymmetry that the structure's symmetry forbids. Where it makes a site's atoms differ, the largest is given. An NQR line leaves out the hyperfine field of that order, which would split it.", "The remaining notes are on the crystal's structure and ground state.", "r²SCAN can give a metal moments that are too large, or that the real one lacks, and can choose the wrong order."], "caution": "Some of these results are doubtful; see the notes after them.", "structure": {"cell": {"a": 3.932, "c": 10.925}, "sites": [["Gd", "2a", 0, 0, 0], ["Fe", "4d", 0, 0.5, 0.25], ["Ge", "4e", 0, 0, 0.3844]], "relaxed_in": "r²SCAN", "starting_structure": "a calculated one from the Materials Project"}, "values": {"sites": {"Gd": {"Vzz_1e21_V_per_m2": -1.89, "asymmetry": 0.0, "Vzz_axis": "along c", "isotope": "155Gd", "quadrupole_coupling_size_MHz": 58.1, "highest_NQR_line_MHz": 29.0}, "Fe": {"Vzz_1e21_V_per_m2": -0.73, "asymmetry": 0.0}, "Ge": {"Vzz_1e21_V_per_m2": 7.4, "asymmetry": 0.0, "isotope": "73Ge", "quadrupole_coupling_size_MHz": 35.1, "highest_NQR_line_MHz": 5.85}}}, "ground_state": {"method": "r²SCAN", "program": "dft", "energy_above_hull_meV_per_atom": 0, "magnetic_order": "ferromagnetic", "kind_of_order_is_decided_in_this_method": false}, "notes_on_the_results": {"notes": ["At Fe and Ge, a coarser mesh of k-points may change the gradient by up to a quarter, or by 0.04 × 10²¹ V/m² where it is small.", "The remaining notes are on the crystal's structure and ground state.", "The magnetic order is undecided, since the lowest states are too close to rank with confidence."]}, "run_times": {"this_property": ["r²SCAN single point with electric field gradients (5 atoms, 4,500 k-points, spin-polarised): 72 s on 16 vCPUs (AMD EPYC).", "r²SCAN single point with electric field gradients (5 atoms, 2,048 k-points, spin-polarised): 83 s on 4 vCPUs (AMD EPYC).", "Together these used 25 vCPU-minutes."]}}